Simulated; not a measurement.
{"material": "amorphous SiO₂/largely crystalline HfO₂ with an oxide layer of Y, at 3.6×10¹⁴ cations/cm²", "family": "thinner and thicker dipole layers between amorphous silica and largely crystalline hafnia", "design": {"dopant": "Y", "codopant": null, "share": 50, "cations": 4}, "added_cations_1e14_per_cm2": {"Y": 3.63}, "method": "Learned potentials made this structure. NEP89 quenched the two films, and PET-MAD relaxed them, and then, with every mass set to 25 u, melted the middle of the stack at 5000 K, held it at 3200 K for 4.5 ps, cooled it to 1400 K in 9 ps and then to 100 K, and relaxed it. r²SCAN at 500 eV (PAW, Γ point, dipole correction) then relaxed it for up to 12 steps, towards 0.12 eV/Å. Atoms tagged 0 stayed where the potentials put them, and those tagged 2 moved as one body. The undoped stacks' and crystalline oxides' values were calculated beforehand in the DFT code, with the same PAW files. A threshold shift is the vacuum step of a blank, which is the same stack with a layer of HfO₂, less this stack's. The blank's layer has as many cations as this one. What HSE06 adds to the blank is taken from a blank with eight. No cell was tested for whether bonds still join the silica to the hafnia.", "check_against_measurements": "At this dose the method failed its check. With La, Al and Y, mean shifts from the blank were 0.165 V off, where predicting no shift gives 0.166, though the three came out in the measured order. From the stack with no layer, which wasn't the check's zero, they were 0.05 V off. The measured values were interpolated or scaled from other doses, and the other elements and quantities are unchecked at this one. Measured with Y alone, in other stacks: −0.14 V for 0.1 nm of its oxide, and −0.22 V for 0.7 nm (Zheng et al., IEEE Transactions on Electron Devices, 2022).", "limits": "There is no silicon channel, gate metal or fixed charge, and the layer was put at the interface by hand. The potentials have no explicit long-range electrostatics. PET-MAD's energies favour large dipoles more than r²SCAN's do, so it probably exaggerates differences between layers. The slab's free faces can set its gap. The melt's height is fixed by an assumed volume for each oxide, which the added thickness mostly repeats.", "note": "This is one small glass. Its step scatters from glass to glass by 0.6 to 1.2 V, depending on the layer, so only the mean of many is a prediction. A state's shares are as the DFT code divides it among the atoms, and another division would give other shares.", "zero_of_the_shifts": "The blank only adds HfO₂ to HfO₂, which should shift nothing, yet its vacuum step lies 0.21 ± 0.05 V from that of the stack with no layer, for an unknown cause. So the zero of these shifts is unsure by about that much, and those from the blank were mostly more negative than the measured ones. This layer's mean shift is negative from the blank and positive from the stack with no layer, so the calculation doesn't show which way it moves a threshold.", "threshold_shift_of_all_cells_V": {"mean": -0.165, "standard_error": 0.071, "cells": 128, "mean_from_the_stack_with_no_layer": 0.048}, "r2SCAN": {"vacuum_step_hafnia_less_silica_eV": -1.917, "slab_gap_eV": 3.935, "highest_filled_state_shares": {"O": 0.94, "Si": 0.01, "Hf": 0.04, "Y": 0.01}, "lowest_empty_state_shares": {"O": 0.4, "Si": 0.0, "Hf": 0.6, "Y": 0.0}, "threshold_shift_V": -0.003, "largest_force_left_eV_per_angstrom": 0.042, "dopants": {"Y": {"effective_coordination_number": 4.88, "oxygen_bond_angstrom": 2.2, "share_of_its_oxygens_on_Si": 0.21, "share_of_its_oxygens_on_Hf": 0.79}}, "Si_O_Si_bridges": 42, "oxygens_on_one_Si": 12, "O_O_bonds": 0}, "structure_from_the_learned_potentials": {"cell_angstrom": [10.5, 10.5, 28.0], "elements": "O O O O O O O O Si O Si O O O Si O Si O O Si O Si O O Si Si Si O O O Si O O O Si O Si O O O Si O O O O O O O O Si Si Si Si O Si O O O O Si O O Si O Si O Si O O O Si Si Hf O O Hf Hf O O O O Hf O O O O O Hf O Hf O O O O Hf O O Hf O Hf O Hf O O O O O O Hf O O O O Hf Hf Hf O Hf O O Hf O O O Hf O Hf O O O Hf Hf O O Hf O Hf O O O Hf O Hf O Y O Y Y O O O Y O O", "tags": "0010101011011011001010000001111001010101011010001010001011110011101010112121222212122121111211212112121222112222121121221121221221221121111212111111111111", "positions_angstrom": [[5.346, 7.885, 5.556], [6.791, 5.822, 5.957], [8.362, 10.335, 10.564], [0.037, 2.566, 6.772], [4.955, 3.046, 14.856], [3.437, 4.273, 8.191], [8.659, 6.008, 13.854], [1.665, 0.792, 5.804], [4.321, 9.695, 11.204], [7.001, 2.086, 10.06], [1.586, 2.216, 6.566], [7.305, 5.149, 9.947], [0.355, 9.55, 11.107], [2.336, 8.826, 7.303], [8.156, 1.076, 9.48], [1.607, 3.258, 9.963], [7.77, 0.373, 6.405], [4.191, 5.452, 5.933], [7.398, 3.608, 14.137], [1.474, 7.513, 7.779], [5.614, 2.614, 12.247], [8.383, 5.905, 6.226], [7.542, 0.557, 8.001], [5.347, 9.317, 7.753], [9.937, 8.491, 6.016], [5.214, 8.133, 8.868], [2.143, 9.734, 5.942], [1.465, 9.909, 13.501], [4.9, 9.152, 12.59], [4.109, 8.52, 10.012], [9.329, 9.597, 11.635], [5.153, 6.782, 7.952], [8.458, 3.424, 8.092], [8.919, 8.078, 12.022], [2.932, 2.97, 9.006], [5.278, 0.363, 10.676], [5.375, 6.476, 6.355], [6.84, 6.531, 12.155], [8.534, 5.994, 7.852], [2.826, 10.271, 11.362], [9.028, 3.075, 6.594], [1.556, 9.486, 17.014], [9.856, 4.489, 9.847], [8.937, 9.77, 6.106], [10.35, 8.386, 14.941], [9.098, 7.178, 5.48], [3.725, 9.862, 5.501], [1.899, 6.135, 7.0], [9.479, 10.411, 13.112], [8.52, 4.809, 8.962], [6.358, 6.287, 10.639], [2.922, 4.879, 6.76], [5.168, 9.394, 6.124], [10.449, 7.977, 7.471], [0.044, 9.835, 14.29], [0.84, 8.941, 5.238], [6.495, 7.73, 9.812], [9.67, 1.775, 9.512], [6.202, 6.042, 17.119], [10.473, 3.02, 10.25], [6.382, 10.398, 5.691], [2.355, 1.893, 7.953], [1.698, 9.292, 12.0], [4.227, 2.58, 9.921], [6.152, 2.513, 13.825], [8.192, 1.866, 5.897], [5.52, 1.97, 10.747], [2.261, 3.598, 5.969], [1.671, 7.161, 9.298], [8.988, 4.465, 5.742], [7.946, 7.262, 13.066], [8.528, 4.649, 14.711], [3.784, 2.445, 22.337], [1.893, 2.48, 13.732], [2.496, 4.198, 22.707], [5.76, 9.486, 14.334], [1.119, 4.196, 21.238], [10.497, 9.447, 20.941], [7.777, 5.94, 20.747], [7.771, 9.442, 20.746], [4.471, 9.741, 18.198], [3.781, 9.445, 22.338], [2.157, 7.776, 12.132], [5.25, 5.946, 20.94], [4.935, 7.695, 22.758], [6.576, 4.112, 19.037], [2.523, 9.445, 20.755], [0.06, 2.241, 13.679], [1.215, 4.156, 19.062], [8.034, 2.411, 18.637], [3.616, 4.473, 18.182], [7.741, 7.694, 22.699], [4.095, 2.049, 17.444], [9.992, 3.851, 14.735], [1.118, 7.698, 21.239], [8.528, 4.982, 16.322], [2.49, 0.695, 22.709], [2.642, 9.273, 18.648], [1.234, 7.74, 19.084], [3.787, 5.945, 22.335], [6.795, 2.287, 17.025], [6.37, 4.196, 21.232], [4.511, 0.203, 15.528], [10.182, 7.698, 22.762], [4.937, 4.195, 22.76], [2.493, 7.698, 22.711], [1.486, 2.559, 16.926], [3.566, 7.39, 18.093], [9.03, 9.445, 22.33], [2.527, 5.949, 20.754], [10.499, 2.447, 20.941], [5.246, 9.447, 20.942], [9.429, 2.35, 17.051], [9.032, 2.446, 22.331], [5.61, 0.639, 17.221], [10.306, 4.143, 17.114], [4.933, 0.696, 22.762], [2.619, 2.679, 18.621], [7.74, 0.698, 22.695], [10.18, 0.696, 22.759], [0.131, 7.948, 16.877], [6.557, 0.97, 14.06], [7.743, 4.198, 22.708], [6.685, 9.464, 16.803], [6.363, 0.697, 21.23], [7.773, 2.454, 20.747], [5.353, 7.889, 17.227], [0.002, 5.948, 20.946], [10.184, 4.194, 22.761], [1.668, 0.737, 18.983], [1.116, 0.696, 21.237], [9.031, 5.944, 22.333], [0.117, 0.703, 15.204], [9.088, 7.275, 18.01], [6.366, 7.697, 21.229], [9.329, 0.819, 18.988], [2.287, 5.941, 18.594], [4.881, 8.007, 15.383], [9.114, 4.299, 18.705], [2.525, 2.443, 20.755], [7.709, 5.889, 18.516], [5.247, 2.447, 20.942], [0.131, 0.755, 17.431], [0.978, 5.947, 17.003], [2.844, 6.381, 10.77], [6.639, 0.748, 19.084], [8.08, 9.383, 18.596], [3.139, 1.801, 15.288], [9.56, 9.628, 17.091], [4.841, 5.798, 10.673], [7.374, 8.354, 14.078], [5.445, 3.998, 16.988], [10.25, 2.738, 11.819], [6.616, 7.646, 19.094]]}, "structure_after_r2SCAN": {"cell_angstrom": [10.5, 10.5, 28.0], "elements": "O O O O O O O O Si O Si O O O Si O Si O O Si O Si O O Si Si Si O O O Si O O O Si O Si O O O Si O O O O O O O O Si Si Si Si O Si O O O O Si O O Si O Si O Si O O O Si Si Hf O O Hf Hf O O O O Hf O O O O O Hf O Hf O O O O Hf O O Hf O Hf O Hf O O O O O O Hf O O O O Hf Hf Hf O Hf O O Hf O O O Hf O Hf O O O Hf Hf O O Hf O Hf O O O Hf O Hf O Y O Y Y O O O Y O O", "tags": "0010101011011011001010000001111001010101011010001010001011110011101010112121222212122121111211212112121222112222121121221121221221221121111212111111111111", "positions_angstrom": [[5.346, 7.885, 5.556], [6.791, 5.822, 5.957], [8.334, 10.293, 10.478], [0.037, 2.566, 6.772], [4.57, 2.94, 14.711], [3.437, 4.273, 8.191], [8.476, 5.984, 13.801], [1.665, 0.792, 5.804], [4.256, 9.678, 11.127], [6.997, 2.061, 10.073], [1.586, 2.216, 6.566], [7.318, 5.144, 9.97], [0.3, 9.446, 11.096], [2.336, 8.826, 7.303], [8.151, 1.072, 9.454], [1.594, 3.22, 9.976], [7.77, 0.373, 6.405], [4.191, 5.452, 5.933], [7.039, 3.631, 14.086], [1.474, 7.513, 7.779], [5.473, 2.518, 12.196], [8.383, 5.905, 6.226], [7.542, 0.557, 8.001], [5.347, 9.317, 7.753], [9.937, 8.491, 6.016], [5.214, 8.133, 8.868], [2.143, 9.734, 5.942], [1.363, 9.91, 13.483], [4.866, 9.146, 12.497], [4.063, 8.5, 9.965], [9.257, 9.54, 11.557], [5.153, 6.782, 7.952], [8.458, 3.424, 8.092], [8.786, 8.058, 11.994], [2.932, 2.97, 9.006], [5.22, 0.323, 10.556], [5.375, 6.476, 6.355], [6.678, 6.528, 12.14], [8.534, 5.994, 7.852], [2.762, 10.255, 11.342], [9.028, 3.075, 6.594], [1.118, 9.448, 16.856], [9.891, 4.506, 9.788], [8.937, 9.77, 6.106], [10.12, 8.368, 14.776], [9.098, 7.178, 5.48], [3.725, 9.862, 5.501], [1.899, 6.135, 7.0], [9.374, 10.431, 12.992], [8.52, 4.809, 8.962], [6.299, 6.264, 10.598], [2.922, 4.879, 6.76], [5.168, 9.394, 6.124], [10.449, 7.977, 7.471], [-0.104, 9.824, 14.189], [0.84, 8.941, 5.238], [6.479, 7.721, 9.814], [9.67, 1.754, 9.469], [5.733, 5.99, 16.929], [10.448, 3.019, 10.2], [6.382, 10.398, 5.691], [2.355, 1.893, 7.953], [1.652, 9.262, 11.991], [4.228, 2.569, 9.877], [5.869, 2.454, 13.798], [8.192, 1.866, 5.897], [5.488, 1.915, 10.689], [2.261, 3.598, 5.969], [1.669, 7.156, 9.303], [8.988, 4.465, 5.742], [7.792, 7.263, 13.031], [8.191, 4.642, 14.638], [3.267, 2.408, 22.142], [1.517, 2.538, 13.627], [1.978, 4.161, 22.512], [5.579, 9.434, 14.302], [0.602, 4.16, 21.043], [9.98, 9.41, 20.746], [7.259, 5.903, 20.552], [7.254, 9.405, 20.551], [4.012, 9.701, 17.985], [3.264, 9.408, 22.143], [2.148, 7.765, 12.156], [4.733, 5.909, 20.745], [4.418, 7.658, 22.564], [6.086, 4.08, 18.847], [2.006, 9.408, 20.56], [-0.298, 2.232, 13.58], [0.738, 4.122, 18.876], [7.567, 2.381, 18.465], [3.139, 4.431, 17.994], [7.224, 7.657, 22.504], [3.631, 1.984, 17.262], [9.627, 3.806, 14.701], [0.601, 7.661, 21.044], [8.111, 4.985, 16.237], [1.973, 0.658, 22.514], [2.197, 9.232, 18.472], [0.753, 7.704, 18.881], [3.27, 5.908, 22.14], [6.342, 2.272, 16.858], [5.853, 4.16, 21.038], [4.153, 0.148, 15.316], [9.664, 7.661, 22.568], [4.42, 4.159, 22.565], [1.976, 7.661, 22.516], [1.034, 2.534, 16.78], [3.089, 7.355, 17.89], [8.512, 9.408, 22.135], [2.01, 5.912, 20.559], [9.982, 2.41, 20.746], [4.728, 9.41, 20.748], [8.981, 2.305, 16.906], [8.514, 2.409, 22.136], [5.174, 0.614, 17.035], [9.891, 4.084, 17.003], [4.416, 0.66, 22.567], [2.162, 2.644, 18.435], [7.222, 0.661, 22.5], [9.663, 0.659, 22.564], [-0.307, 7.904, 16.732], [6.356, 0.95, 14.114], [7.225, 4.162, 22.513], [6.251, 9.427, 16.611], [5.846, 0.66, 21.035], [7.256, 2.417, 20.552], [4.893, 7.84, 17.054], [-0.515, 5.911, 20.751], [9.667, 4.158, 22.566], [1.195, 0.699, 18.812], [0.599, 0.66, 21.042], [8.514, 5.907, 22.138], [-0.094, 0.688, 15.105], [8.619, 7.255, 17.855], [5.848, 7.66, 21.034], [8.846, 0.758, 18.823], [1.822, 5.905, 18.407], [4.533, 7.96, 15.189], [8.642, 4.244, 18.575], [2.008, 2.406, 20.561], [7.246, 5.839, 18.314], [4.73, 2.41, 20.747], [-0.325, 0.709, 17.286], [0.52, 5.904, 16.836], [2.784, 6.332, 10.796], [6.151, 0.709, 18.9], [7.621, 9.332, 18.406], [2.706, 1.661, 15.115], [9.114, 9.588, 16.89], [4.785, 5.768, 10.573], [7.224, 8.329, 14.07], [4.966, 3.957, 16.797], [10.046, 2.795, 11.741], [6.131, 7.607, 18.896]]}, "run_times": ["melt and quench of 2 cells with the learned potential PET-MAD, 64 runs (154 atoms): 2,004 to 4,438 s each on 4 vCPUs (AMD EPYC, Intel Xeon).", "r²SCAN relaxation, 128 runs (154 atoms): 98 to 738 s each on 16 vCPUs (AMD EPYC, Intel Xeon).", "HSE06 single point, 4 runs (154 atoms): 364 to 607 s each on 16 vCPUs (AMD EPYC)."]}